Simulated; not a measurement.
{"material": "amorphous SiO₂/largely crystalline HfO₂ with an oxide layer of 75% Tb and 25% Ca", "family": "dipole layers between amorphous silica and largely crystalline hafnia", "design": {"dopant": "Tb", "codopant": "Ca", "share": 25}, "added_cations_1e14_per_cm2": {"Ca": 1.81, "Tb": 5.44}, "method": "Learned potentials made this structure. NEP89 quenched the two films, and PET-MAD relaxed them, and then, with every mass set to 25 u, melted the middle of the stack at 5000 K, held it at 3200 K for 4.5 ps, cooled it to 1400 K in 9 ps and then to 100 K, and relaxed it. r²SCAN in our DFT code at 500 eV (PAW, Γ point, dipole correction) then relaxed it for up to 12 steps, towards 0.12 eV/Å. Atoms tagged 0 stayed where the potentials put them, and those tagged 2 moved as one body. The undoped stacks' and crystalline oxides' values were calculated beforehand in our DFT code, with the same PAW files. A threshold shift is the vacuum step of a blank, which is the same stack with a layer of HfO₂, less this stack's. The learned potential is poor for open 4f shells, so it melted Y in place of Tb, and only the DFT relaxation tells the two apart. There Tb is trivalent, with its 4f electrons held in the core, so their levels are left out of the gap.", "check_against_measurements": "This method missed its check: for six elements, differences between mean shifts were 0.32 V off, where 0.25 was allowed and predicting no change gives 0.44. That supports a large change's direction, and not its size. The other quantities are unchecked. No measured shift was compared for Ca. No measured shift was compared for Tb.", "limits": "There is no silicon channel, gate metal or fixed charge, and the layer was put at the interface by hand. The potentials have no explicit long-range electrostatics. PET-MAD's energies favour large dipoles more than r²SCAN's do, so it probably exaggerates differences between layers. The slab's free faces can set its gap. The melt's height is fixed by an assumed volume for each oxide, which the added thickness mostly repeats.", "note": "This is one small glass. Its step scatters from glass to glass by 0.6 to 1.2 V, depending on the layer, so only the mean of many is a prediction. A state's shares are as our DFT code divides it among the atoms, and another division would give other shares.", "caution": "Some of these results are doubtful; see the notes after them.", "zero_of_the_shifts": "The blank only adds HfO₂ to HfO₂, which should shift nothing, yet its vacuum step lies 0.26 ± 0.05 V from that of the stack with no layer, for an unknown cause. So the zero of these shifts is unsure by about that much, and those from the blank were mostly more negative than the measured ones.", "threshold_shift_of_all_cells_V": {"mean": -0.544, "standard_error": 0.074, "cells": 127, "mean_from_the_stack_with_no_layer": -0.282}, "r2SCAN": {"vacuum_step_hafnia_less_silica_eV": -1.284, "slab_gap_eV": 3.851, "highest_filled_state_shares": {"O": 0.95, "Si": 0.02, "Hf": 0.02, "Tb": 0.01, "Ca": 0.0}, "lowest_empty_state_shares": {"O": 0.47, "Si": 0.0, "Hf": 0.52, "Tb": 0.0, "Ca": 0.0}, "threshold_shift_V": 0.193, "largest_force_left_eV_per_angstrom": 0.551, "dopants": {"Ca": {"effective_coordination_number": 5.26, "oxygen_bond_angstrom": 2.426, "share_of_its_oxygens_on_Si": 0.42, "share_of_its_oxygens_on_Hf": 0.75}, "Tb": {"effective_coordination_number": 5.41, "oxygen_bond_angstrom": 2.257, "share_of_its_oxygens_on_Si": 0.48, "share_of_its_oxygens_on_Hf": 0.7}}, "Si_O_Si_bridges": 39, "oxygens_on_one_Si": 18, "O_O_bonds": 0}, "structure_from_the_learned_potentials": {"cell_angstrom": [10.5, 10.5, 29.0], "elements": "O O O Si O O Si Si O O O O O O Si O O Si Si O O O Si O O Si Si Si Si O O O Si Si O O O O O O O O O Si O Si O O O O O O Si Si Si O Si O Si O Si O O Si O Si Si O O O O O O O Hf Hf O O O Hf O O O Hf O Hf Hf O O O O Hf O Hf O O Hf O Hf O Hf O O Hf O Hf O O O O O O Hf O O O O Hf Hf Hf O O O O O Hf O Hf O O O Hf Hf Hf O O Hf O Hf O O O O O Tb Tb O O O O Tb Ca O Tb O O Tb Ca Tb O O O O", "tags": "0101010001001100011110011111000000101000011100110011001110000000111100112121111221111222211111112111122221221222211122112221111212112112212211211111111111111111111", "positions_angstrom": [[1.491, 1.993, 8.697], [2.377, 4.169, 10.223], [9.067, 2.102, 5.192], [6.909, 6.863, 11.621], [9.126, 8.83, 7.349], [10.249, 6.457, 11.786], [10.117, 4.784, 8.073], [3.852, 3.66, 6.36], [1.049, 8.034, 7.416], [5.334, 8.422, 9.627], [8.272, 7.332, 5.349], [5.706, 0.946, 7.918], [7.623, 1.986, 9.773], [0.287, 10.106, 8.967], [5.2, 6.271, 6.975], [8.322, 10.027, 5.154], [3.523, 3.583, 7.921], [0.839, 0.915, 9.734], [4.563, 1.097, 13.962], [1.038, 8.543, 16.136], [10.174, 1.651, 10.56], [2.605, 4.09, 5.448], [10.39, 8.672, 8.352], [2.042, 0.218, 10.735], [1.353, 8.861, 13.692], [0.529, 9.551, 14.93], [6.083, 9.415, 10.587], [8.626, 1.944, 11.107], [1.323, 4.971, 5.823], [8.034, 4.657, 5.545], [4.728, 7.453, 5.969], [4.507, 6.543, 8.422], [7.152, 0.854, 8.67], [3.943, 8.838, 6.265], [2.864, 7.616, 10.217], [4.949, 4.838, 6.271], [9.992, 4.994, 9.65], [9.481, 3.463, 7.369], [6.614, 1.457, 5.473], [8.233, 0.871, 7.451], [0.058, 4.29, 5.083], [7.209, 10.048, 9.617], [4.353, 10.242, 14.783], [3.954, 7.904, 9.062], [1.112, 4.947, 7.451], [1.286, 8.006, 5.803], [8.356, 0.676, 12.102], [3.776, 2.016, 10.05], [4.82, 10.1, 5.838], [6.773, 6.34, 7.236], [8.469, 3.319, 11.949], [10.245, 7.738, 9.671], [9.26, 3.594, 5.752], [5.319, 1.043, 6.328], [2.744, 3.008, 9.21], [6.744, 8.519, 11.764], [3.565, 0.837, 11.115], [9.29, 6.03, 7.434], [9.034, 8.709, 5.725], [0.013, 8.662, 5.075], [8.076, 6.075, 6.352], [2.578, 8.879, 5.415], [1.52, 6.485, 5.326], [8.101, 0.973, 5.828], [7.97, 6.608, 10.389], [4.277, 5.66, 14.662], [9.542, 6.396, 10.358], [5.602, 6.074, 11.237], [3.565, 8.89, 7.844], [4.25, 2.17, 5.932], [4.901, 10.414, 11.093], [6.718, 7.216, 16.405], [6.881, 5.488, 23.218], [10.058, 9.918, 18.581], [4.169, 5.725, 23.318], [4.544, 9.08, 19.431], [4.171, 7.309, 14.829], [1.639, 0.754, 19.689], [2.134, 2.835, 16.786], [4.286, 1.822, 23.358], [8.193, 0.373, 23.36], [0.869, 3.441, 13.788], [2.808, 8.799, 18.504], [0.899, 8.369, 18.409], [4.626, 5.207, 17.968], [6.95, 7.415, 22.532], [1.387, 3.681, 21.749], [5.247, 7.438, 23.751], [10.467, 3.605, 23.338], [6.158, 0.06, 19.84], [5.265, 7.202, 19.356], [2.246, 2.405, 18.765], [10.361, 6.411, 14.596], [1.843, 2.297, 14.92], [8.335, 1.437, 20.863], [2.531, 6.821, 20.371], [9.543, 9.196, 23.153], [0.065, 7.571, 20.128], [6.586, 5.988, 17.94], [2.212, 6.63, 12.812], [9.878, 1.323, 19.353], [8.009, 8.173, 23.925], [8.296, 6.298, 21.387], [9.159, 5.225, 22.912], [5.676, 2.072, 21.925], [5.315, 8.762, 15.752], [2.7, 2.232, 22.276], [4.879, 5.512, 21.503], [4.219, 2.228, 18.463], [2.315, 5.138, 22.755], [2.964, 0.114, 23.517], [8.468, 9.129, 21.443], [6.371, 3.994, 21.77], [8.404, 1.737, 18.095], [3.393, 9.706, 21.169], [6.486, 4.074, 19.858], [10.242, 6.885, 23.398], [4.158, 9.052, 22.988], [1.713, 6.938, 14.74], [8.255, 3.171, 16.484], [4.616, 3.772, 23.833], [5.477, 0.133, 23.478], [8.004, 3.412, 22.816], [0.974, 0.573, 15.113], [0.214, 6.559, 17.856], [9.555, 6.013, 19.372], [8.252, 4.804, 17.831], [9.37, 1.917, 22.695], [9.441, 9.384, 14.584], [0.191, 0.467, 23.305], [6.39, 2.805, 16.81], [7.908, 0.347, 14.0], [6.813, 0.232, 21.852], [3.888, 5.645, 19.759], [5.368, 9.422, 17.593], [2.862, 7.465, 23.214], [1.672, 0.336, 21.784], [5.53, 4.99, 15.423], [1.279, 6.943, 22.006], [5.784, 8.886, 21.585], [0.281, 1.973, 21.252], [0.016, 5.132, 21.2], [0.821, 8.912, 22.121], [6.919, 9.194, 14.679], [3.527, 5.59, 11.355], [4.356, 3.516, 16.621], [6.107, 1.455, 13.665], [7.951, 7.089, 18.912], [8.637, 1.67, 15.172], [2.821, 5.292, 15.369], [1.257, 8.147, 11.64], [7.98, 9.202, 19.198], [2.587, 3.971, 20.037], [6.358, 2.046, 18.931], [3.876, 2.321, 14.801], [8.34, 4.433, 14.897], [9.77, 4.662, 13.226], [6.535, 4.054, 13.434], [8.316, 7.289, 14.873], [0.265, 2.931, 18.718], [7.569, 6.343, 13.028], [3.486, 1.206, 12.689], [4.363, 4.92, 13.233]]}, "structure_after_r2SCAN": {"cell_angstrom": [10.5, 10.5, 29.0], "elements": "O O O Si O O Si Si O O O O O O Si O O Si Si O O O Si O O Si Si Si Si O O O Si Si O O O O O O O O O Si O Si O O O O O O Si Si Si O Si O Si O Si O O Si O Si Si O O O O O O O Hf Hf O O O Hf O O O Hf O Hf Hf O O O O Hf O Hf O O Hf O Hf O Hf O O Hf O Hf O O O O O O Hf O O O O Hf Hf Hf O O O O O Hf O Hf O O O Hf Hf Hf O O Hf O Hf O O O O O Tb Tb O O O O Tb Ca O Tb O O Tb Ca Tb O O O O", "tags": "0101010001001100011110011111000000101000011100110011001110000000111100112121111221111222211111112111122221221222211122112221111212112112212211211111111111111111111", "positions_angstrom": [[1.491, 1.993, 8.697], [2.394, 4.144, 10.236], [9.067, 2.102, 5.192], [6.916, 6.92, 11.8], [9.126, 8.83, 7.349], [10.257, 6.47, 11.775], [10.117, 4.784, 8.073], [3.852, 3.66, 6.36], [1.049, 8.034, 7.416], [5.334, 8.437, 9.651], [8.272, 7.332, 5.349], [5.706, 0.946, 7.918], [7.606, 2.009, 9.754], [0.28, 10.088, 9.007], [5.2, 6.271, 6.975], [8.322, 10.027, 5.154], [3.523, 3.583, 7.921], [0.81, 0.937, 9.736], [4.439, 1.238, 13.89], [0.893, 8.667, 15.986], [10.13, 1.649, 10.559], [2.605, 4.09, 5.448], [10.39, 8.672, 8.352], [2.029, 0.241, 10.707], [1.154, 8.981, 13.531], [0.366, 9.655, 14.79], [6.074, 9.429, 10.622], [8.579, 1.994, 11.113], [1.323, 4.971, 5.823], [8.034, 4.657, 5.545], [4.728, 7.453, 5.969], [4.507, 6.543, 8.422], [7.152, 0.854, 8.67], [3.943, 8.838, 6.265], [2.861, 7.607, 10.18], [4.949, 4.838, 6.271], [9.94, 4.988, 9.646], [9.481, 3.463, 7.369], [6.614, 1.457, 5.473], [8.233, 0.871, 7.451], [0.058, 4.29, 5.083], [7.191, 10.062, 9.638], [4.147, 10.359, 14.628], [3.97, 7.907, 9.06], [1.112, 4.947, 7.451], [1.286, 8.006, 5.803], [8.271, 0.753, 12.124], [3.807, 1.986, 9.963], [4.82, 10.1, 5.838], [6.773, 6.34, 7.236], [8.426, 3.373, 11.949], [10.178, 7.708, 9.635], [9.26, 3.594, 5.752], [5.319, 1.043, 6.328], [2.75, 3.003, 9.203], [6.743, 8.581, 11.825], [3.551, 0.859, 11.06], [9.29, 6.03, 7.434], [9.034, 8.709, 5.725], [0.013, 8.662, 5.075], [8.076, 6.075, 6.352], [2.578, 8.879, 5.415], [1.52, 6.485, 5.326], [8.101, 0.973, 5.828], [7.939, 6.592, 10.538], [4.158, 5.865, 14.684], [9.501, 6.38, 10.378], [5.583, 6.177, 11.397], [3.565, 8.89, 7.844], [4.25, 2.17, 5.932], [4.866, 10.411, 11.136], [6.404, 7.45, 16.446], [6.185, 5.783, 23.05], [9.403, 10.085, 18.467], [3.473, 6.02, 23.15], [3.834, 9.377, 19.266], [4.004, 7.493, 14.74], [0.918, 1.079, 19.507], [1.646, 3.047, 16.461], [3.59, 2.117, 23.189], [7.497, 0.668, 23.192], [0.799, 3.576, 13.486], [2.132, 9.235, 18.332], [0.217, 8.618, 18.305], [3.938, 5.378, 17.868], [6.255, 7.71, 22.364], [0.691, 3.976, 21.581], [4.552, 7.733, 23.583], [9.771, 3.9, 23.169], [5.409, 0.348, 19.72], [4.364, 7.473, 19.173], [1.529, 2.643, 18.444], [10.322, 6.46, 14.605], [1.654, 2.367, 14.616], [7.603, 1.776, 20.719], [1.738, 7.078, 20.09], [8.848, 9.49, 22.985], [-0.565, 7.808, 19.984], [5.949, 6.021, 17.798], [2.206, 6.761, 12.742], [9.186, 1.426, 19.223], [7.314, 8.468, 23.756], [7.6, 6.593, 21.219], [8.463, 5.52, 22.744], [4.98, 2.366, 21.756], [5.119, 8.928, 15.685], [2.004, 2.526, 22.108], [4.184, 5.807, 21.335], [3.502, 2.403, 18.334], [1.619, 5.432, 22.587], [2.268, 0.409, 23.349], [7.772, 9.424, 21.275], [5.675, 4.288, 21.602], [7.591, 1.524, 18.068], [2.67, 9.99, 21.015], [5.78, 4.417, 19.696], [9.546, 7.18, 23.23], [3.463, 9.347, 22.819], [1.62, 7.12, 14.628], [8.079, 3.254, 16.688], [3.92, 4.067, 23.664], [4.781, 0.428, 23.31], [7.308, 3.707, 22.648], [0.721, 0.7, 14.9], [-1.129, 7.28, 17.475], [8.637, 6.428, 19.31], [7.767, 5.019, 17.962], [8.675, 2.212, 22.526], [9.269, 9.464, 14.576], [-0.504, 0.762, 23.137], [6.039, 3.171, 16.858], [7.786, 0.466, 14.032], [6.117, 0.527, 21.684], [3.164, 5.924, 19.591], [4.941, 9.641, 17.505], [2.166, 7.76, 23.045], [0.977, 0.63, 21.616], [5.341, 5.293, 15.635], [0.583, 7.237, 21.838], [5.088, 9.181, 21.416], [-0.441, 2.302, 21.033], [-0.721, 5.399, 21.032], [0.125, 9.206, 21.952], [6.803, 9.409, 14.81], [3.514, 5.61, 11.4], [3.9, 3.682, 16.526], [5.989, 1.598, 13.655], [6.954, 7.331, 18.954], [8.344, 1.802, 15.29], [2.684, 5.471, 15.322], [1.207, 8.206, 11.51], [7.076, 9.542, 18.6], [1.694, 4.196, 19.736], [5.698, 2.313, 18.882], [3.704, 2.438, 14.726], [8.263, 4.51, 15.111], [9.598, 4.805, 13.271], [6.45, 4.096, 13.714], [8.343, 7.386, 15.272], [-0.64, 2.858, 18.016], [7.574, 6.449, 13.23], [3.41, 1.374, 12.584], [4.355, 4.985, 13.352]]}, "notes_on_the_results": {"known_limit": "Where our DFT code holds a lanthanide's 4f shell in the core, it uses pslibrary's PAW files with an added f projector. That projector was set by agreement with VASP, so a repeat in VASP isn't wholly independent. "}, "run_times": ["melt and quench of 2 cells with the learned potential PET-MAD, 64 runs (163 atoms): 2,043 to 5,479 s each on 4 vCPUs (AMD EPYC, Intel Xeon).", "r²SCAN relaxation in our DFT code, 127 runs (163 atoms): 131 to 1,026 s each on 16 vCPUs (AMD EPYC, Intel Xeon).", "HSE06 single point in our DFT code, 4 runs (163 atoms): 568 to 912 s each on 16 vCPUs (AMD EPYC, Intel Xeon)."]}